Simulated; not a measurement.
{"material": "amorphous Al₀.₇Zn₀.₃O₁.₃₅ on 4H-SiC", "family": "amorphous insulators on GaN and silicon carbide", "design": {"channel": "4H-SiC", "host": "Al", "guest": "Zn", "share": 0.3, "nitrogen": 0}, "what": "one periodic stack of amorphous Al₀.₇Zn₀.₃O₁.₃₅ and 4H-SiC(0001), with two interfaces", "formula": "Al36Zn15C120H24O81Si120", "method": "Quenched from the melt with the learned potential PET-MAD, and partly relaxed in r²SCAN with the channel's inner planes held. The barriers use this stack's line-up, HSE06 edges for the channel, and dielectric-dependent PBE0 edges for the vibrating glass. The channel is two mirrored halves, whose backs are capped with hydrogen and face each other across a gap.", "check_against_measurements": {"summary": "Barriers for holes were compared with 18 photoemission values from three groups, mostly of simple oxides on GaN. A change of insulator within one group's values was 0.63 eV off, against 1.03 eV for predicting no change, but among the metal oxides alone it was hardly better than predicting no change. Barriers for electrons failed the same check (1.6 eV off, no better than no change), and oxynitrides, the interface's own dipole and the other properties are unchecked.", "properties": {"barrier for holes": {"bar": "missed, with an error in a change of 0.63 eV, where 0.5 was allowed and predicting no change gives 1.03", "least_change_taken_as_resolved": "0.65 eV"}}, "failed": {"barrier for electrons": "an error in a change of 1.63 eV, against a bar of 0.50 and 1.60 for predicting no change"}}, "known_limit": "Against 12 measured cases on GaN and SiC, ten of this method's conduction edges were within about 0.8 eV, as often high as low. MgO's was about 3 eV too low, and that of an oxide of Al and Ti 1.5 eV too high. So a change in the barrier for electrons between insulators was no better than predicting none.", "caveats": ["By our own rule, a cell is partly crystallised if its cations' strongest Bragg peak is over half a perfect crystal's. Glassy ones have 0.15 to 0.4 of it, and some lie between.", "The hybrid's gaps of these glasses can miss those of real films by about 2 eV either way. Silica's is 9.9 eV against a measured 8.9 (Afanas'ev and Stesmans, 2000), and MgO's barriers on GaN are 2.3 eV for holes and 0.1 for electrons, against a measured 1.2 and 2.8 (Supardan and colleagues, 2019)."], "against_photoemission": "This very pair wasn't compared. In the check's Al₂O₃ on 4H-SiC, the insulator's conduction edge over the channel's valence edge is 0.82 eV below one group's measured value, and the barrier for holes is 0.71 eV above one group's measured value. This design may miss by another amount.", "quench_ps": 14.1, "partly_crystallised": false, "strongest_bragg_peak_of_the_cations": 0.272, "barriers_ev": {"electrons": 0.46, "holes": 2.456}, "r2scan_gap_at_one_k_point_ev": 2.918, "largest_force_left_ev_angstrom": 0.11, "structure_from_learned_potential": {"lattice_angstrom": [[9.228, 5.328, 0.0], [-9.228, 5.328, 0.0], [0.0, 0.0, 45.706]], "sites_fractional": [["Si", 0.0027, 0.5025, 0.5997], ["Si", 0.1682, 0.8341, 0.5981], ["Si", 0.0039, 0.998, 0.5987], ["Si", 0.1696, 0.3361, 0.5999], ["Si", 0.3335, 0.6676, 0.5986], ["Si", 0.3355, 0.1726, 0.6009], ["Si", 0.4982, 0.5036, 0.6003], ["Si", 0.6711, 0.8369, 0.5997], ["Si", 0.5024, 0.0039, 0.5989], ["Si", 0.6687, 0.3392, 0.6013], ["Si", 0.8354, 0.669, 0.5998], ["Si", 0.8381, 0.1724, 0.5985], ["C", 0.1682, 0.6681, 0.5852], ["C", 0.3352, 0.0039, 0.5866], ["C", 0.1681, 0.169, 0.5861], ["C", 0.333, 0.5016, 0.5853], ["C", 0.5024, 0.8353, 0.5862], ["C", 0.5019, 0.3376, 0.5867], ["C", 0.6685, 0.6691, 0.5867], ["C", 0.837, 0.003, 0.5859], ["C", 0.6693, 0.1714, 0.5861], ["C", 0.836, 0.5028, 0.5865], ["C", 0.0014, 0.8325, 0.5848], ["C", 0.0034, 0.3369, 0.5859], ["Si", 0.1666, 0.6665, 0.5441], ["Si", 0.3338, 0.0011, 0.5447], ["Si", 0.1671, 0.1674, 0.5447], ["Si", 0.3331, 0.4999, 0.5443], ["Si", 0.5005, 0.8335, 0.5445], ["Si", 0.5003, 0.3341, 0.5451], ["Si", 0.6669, 0.6669, 0.5448], ["Si", 0.8338, 0.0004, 0.5444], ["Si", 0.667, 0.1678, 0.5446], ["Si", 0.8336, 0.5004, 0.5449], ["Si", 1.0, 0.8328, 0.544], ["Si", 0.0006, 0.3339, 0.5444], ["C", 0.1667, 0.5, 0.5308], ["C", 0.3333, 0.8333, 0.5308], ["C", 0.1667, 1.0, 0.5308], ["C", 0.3333, 0.3333, 0.5308], ["C", 0.5, 0.6667, 0.5308], ["C", 0.5, 0.1667, 0.5308], ["C", 0.6667, 0.5, 0.5308], ["C", 0.8333, 0.8333, 0.5308], ["C", 0.6667, 1.0, 0.5308], ["C", 0.8333, 0.3333, 0.5308], ["C", 0.0, 0.6667, 0.5308], ["C", 0.0, 0.1667, 0.5308], ["Si", 0.1667, 0.5, 0.4894], ["Si", 0.3333, 0.8333, 0.4894], ["Si", 0.1667, 1.0, 0.4894], ["Si", 0.3333, 0.3333, 0.4894], ["Si", 0.5, 0.6667, 0.4894], ["Si", 0.5, 0.1667, 0.4894], ["Si", 0.6667, 0.5, 0.4894], ["Si", 0.8333, 0.8333, 0.4894], ["Si", 0.6667, 1.0, 0.4894], ["Si", 0.8333, 0.3333, 0.4894], ["Si", 0.0, 0.6667, 0.4894], ["Si", 0.0, 0.1667, 0.4894], ["C", 0.1667, 0.6667, 0.4756], ["C", 0.3333, 0.0, 0.4756], ["C", 0.1667, 0.1667, 0.4756], ["C", 0.3333, 0.5, 0.4756], ["C", 0.5, 0.8333, 0.4756], ["C", 0.5, 0.3333, 0.4756], ["C", 0.6667, 0.6667, 0.4756], ["C", 0.8333, 0.0, 0.4756], ["C", 0.6667, 0.1667, 0.4756], ["C", 0.8333, 0.5, 0.4756], ["C", 0.0, 0.8333, 0.4756], ["C", 0.0, 0.3333, 0.4756], ["Si", 0.1667, 0.6667, 0.4343], ["Si", 0.3333, 0.0, 0.4343], ["Si", 0.1667, 0.1667, 0.4343], ["Si", 0.3333, 0.5, 0.4343], ["Si", 0.5, 0.8333, 0.4343], ["Si", 0.5, 0.3333, 0.4343], ["Si", 0.6667, 0.6667, 0.4343], ["Si", 0.8333, 0.0, 0.4343], ["Si", 0.6667, 0.1667, 0.4343], ["Si", 0.8333, 0.5, 0.4343], ["Si", 0.0, 0.8333, 0.4343], ["Si", 0.0, 0.3333, 0.4343], ["C", 1.0, 0.5, 0.4207], ["C", 0.1667, 0.8333, 0.4207], ["C", 0.0, 0.0, 0.4207], ["C", 0.1667, 0.3333, 0.4207], ["C", 0.3333, 0.6667, 0.4207], ["C", 0.3333, 0.1667, 0.4207], ["C", 0.5, 0.5, 0.4207], ["C", 0.6667, 0.8333, 0.4207], ["C", 0.5, 1.0, 0.4207], ["C", 0.6667, 0.3333, 0.4207], ["C", 0.8333, 0.6667, 0.4207], ["C", 0.8333, 0.1667, 0.4207], ["Si", 1.0, 0.5, 0.3792], ["Si", 0.1667, 0.8333, 0.3792], ["Si", 0.0, 0.0, 0.3792], ["Si", 0.1667, 0.3333, 0.3792], ["Si", 0.3333, 0.6667, 0.3792], ["Si", 0.3333, 0.1667, 0.3792], ["Si", 0.5, 0.5, 0.3792], ["Si", 0.6667, 0.8333, 0.3792], ["Si", 0.5, 1.0, 0.3792], ["Si", 0.6667, 0.3333, 0.3792], ["Si", 0.8333, 0.6667, 0.3792], ["Si", 0.8333, 0.1667, 0.3792], ["C", 0.1667, 0.6667, 0.3654], ["C", 0.3333, 0.0, 0.3654], ["C", 0.1667, 0.1667, 0.3654], ["C", 0.3333, 0.5, 0.3654], ["C", 0.5, 0.8333, 0.3654], ["C", 0.5, 0.3333, 0.3654], ["C", 0.6667, 0.6667, 0.3654], ["C", 0.8333, 0.0, 0.3654], ["C", 0.6667, 0.1667, 0.3654], ["C", 0.8333, 0.5, 0.3654], ["C", 0.0, 0.8333, 0.3654], ["C", 0.0, 0.3333, 0.3654], ["H", 0.1667, 0.6667, 0.342], ["H", 0.3333, 0.0, 0.342], ["H", 0.1667, 0.1667, 0.342], ["H", 0.3333, 0.5, 0.342], ["H", 0.5, 0.8333, 0.342], ["H", 0.5, 0.3333, 0.342], ["H", 0.6667, 0.6667, 0.342], ["H", 0.8333, 0.0, 0.342], ["H", 0.6667, 0.1667, 0.342], ["H", 0.8333, 0.5, 0.342], ["H", 0.0, 0.8333, 0.342], ["H", 0.0, 0.3333, 0.342], ["Si", 0.9998, 0.5021, 0.0005], ["Si", 0.17, 0.838, 0.0005], ["Si", 0.0021, 0.0021, 0.998], ["Si", 0.1625, 0.3363, 0.9974], ["Si", 0.3306, 0.6734, 0.9994], ["Si", 0.3413, 0.1771, 0.9989], ["Si", 0.499, 0.5039, 0.0003], ["Si", 0.6651, 0.8382, 0.9998], ["Si", 0.4988, 0.0056, 0.0013], ["Si", 0.6686, 0.3393, 0.0001], ["Si", 0.8353, 0.6667, 0.0002], ["Si", 0.832, 0.1692, 0.0003], ["C", 0.1658, 0.6701, 0.014], ["C", 0.3333, 0.0066, 0.0137], ["C", 0.1687, 0.1713, 0.0114], ["C", 0.3307, 0.5037, 0.0123], ["C", 0.4989, 0.8369, 0.0141], ["C", 0.5025, 0.3399, 0.0142], ["C", 0.6673, 0.6712, 0.0127], ["C", 0.835, 0.002, 0.0129], ["C", 0.6667, 0.1713, 0.0142], ["C", 0.8344, 0.5018, 0.0145], ["C", 0.0014, 0.8368, 0.0131], ["C", 0.9993, 0.335, 0.0136], ["Si", 0.1665, 0.6672, 0.0552], ["Si", 0.3332, 0.0014, 0.0552], ["Si", 0.167, 0.1676, 0.0541], ["Si", 0.3324, 0.5003, 0.0544], ["Si", 0.4998, 0.8337, 0.0552], ["Si", 0.5003, 0.3342, 0.0552], ["Si", 0.6668, 0.6676, 0.0548], ["Si", 0.8338, 0.0001, 0.0547], ["Si", 0.6669, 0.1678, 0.0552], ["Si", 0.8335, 0.5, 0.0554], ["Si", 0.0003, 0.8342, 0.0548], ["Si", 1.0, 0.3334, 0.0549], ["C", 0.1667, 0.5, 0.0687], ["C", 0.3333, 0.8333, 0.0687], ["C", 0.1667, 1.0, 0.0687], ["C", 0.3333, 0.3333, 0.0687], ["C", 0.5, 0.6667, 0.0687], ["C", 0.5, 0.1667, 0.0687], ["C", 0.6667, 0.5, 0.0687], ["C", 0.8333, 0.8333, 0.0687], ["C", 0.6667, 1.0, 0.0687], ["C", 0.8333, 0.3333, 0.0687], ["C", 0.0, 0.6667, 0.0687], ["C", 0.0, 0.1667, 0.0687], ["Si", 0.1667, 0.5, 0.1102], ["Si", 0.3333, 0.8333, 0.1102], ["Si", 0.1667, 1.0, 0.1102], ["Si", 0.3333, 0.3333, 0.1102], ["Si", 0.5, 0.6667, 0.1102], ["Si", 0.5, 0.1667, 0.1102], ["Si", 0.6667, 0.5, 0.1102], ["Si", 0.8333, 0.8333, 0.1102], ["Si", 0.6667, 1.0, 0.1102], ["Si", 0.8333, 0.3333, 0.1102], ["Si", 0.0, 0.6667, 0.1102], ["Si", 0.0, 0.1667, 0.1102], ["C", 0.1667, 0.6667, 0.124], ["C", 0.3333, 0.0, 0.124], ["C", 0.1667, 0.1667, 0.124], ["C", 0.3333, 0.5, 0.124], ["C", 0.5, 0.8333, 0.124], ["C", 0.5, 0.3333, 0.124], ["C", 0.6667, 0.6667, 0.124], ["C", 0.8333, 0.0, 0.124], ["C", 0.6667, 0.1667, 0.124], ["C", 0.8333, 0.5, 0.124], ["C", 0.0, 0.8333, 0.124], ["C", 0.0, 0.3333, 0.124], ["Si", 0.1667, 0.6667, 0.1653], ["Si", 0.3333, 0.0, 0.1653], ["Si", 0.1667, 0.1667, 0.1653], ["Si", 0.3333, 0.5, 0.1653], ["Si", 0.5, 0.8333, 0.1653], ["Si", 0.5, 0.3333, 0.1653], ["Si", 0.6667, 0.6667, 0.1653], ["Si", 0.8333, 0.0, 0.1653], ["Si", 0.6667, 0.1667, 0.1653], ["Si", 0.8333, 0.5, 0.1653], ["Si", 0.0, 0.8333, 0.1653], ["Si", 0.0, 0.3333, 0.1653], ["C", 1.0, 0.5, 0.1789], ["C", 0.1667, 0.8333, 0.1789], ["C", 0.0, 0.0, 0.1789], ["C", 0.1667, 0.3333, 0.1789], ["C", 0.3333, 0.6667, 0.1789], ["C", 0.3333, 0.1667, 0.1789], ["C", 0.5, 0.5, 0.1789], ["C", 0.6667, 0.8333, 0.1789], ["C", 0.5, 1.0, 0.1789], ["C", 0.6667, 0.3333, 0.1789], ["C", 0.8333, 0.6667, 0.1789], ["C", 0.8333, 0.1667, 0.1789], ["Si", 1.0, 0.5, 0.2203], ["Si", 0.1667, 0.8333, 0.2203], ["Si", 0.0, 0.0, 0.2203], ["Si", 0.1667, 0.3333, 0.2203], ["Si", 0.3333, 0.6667, 0.2203], ["Si", 0.3333, 0.1667, 0.2203], ["Si", 0.5, 0.5, 0.2203], ["Si", 0.6667, 0.8333, 0.2203], ["Si", 0.5, 1.0, 0.2203], ["Si", 0.6667, 0.3333, 0.2203], ["Si", 0.8333, 0.6667, 0.2203], ["Si", 0.8333, 0.1667, 0.2203], ["C", 0.1667, 0.6667, 0.2341], ["C", 0.3333, 0.0, 0.2341], ["C", 0.1667, 0.1667, 0.2341], ["C", 0.3333, 0.5, 0.2341], ["C", 0.5, 0.8333, 0.2341], ["C", 0.5, 0.3333, 0.2341], ["C", 0.6667, 0.6667, 0.2341], ["C", 0.8333, 0.0, 0.2341], ["C", 0.6667, 0.1667, 0.2341], ["C", 0.8333, 0.5, 0.2341], ["C", 0.0, 0.8333, 0.2341], ["C", 0.0, 0.3333, 0.2341], ["H", 0.1667, 0.6667, 0.2576], ["H", 0.3333, 0.0, 0.2576], ["H", 0.1667, 0.1667, 0.2576], ["H", 0.3333, 0.5, 0.2576], ["H", 0.5, 0.8333, 0.2576], ["H", 0.5, 0.3333, 0.2576], ["H", 0.6667, 0.6667, 0.2576], ["H", 0.8333, 0.0, 0.2576], ["H", 0.6667, 0.1667, 0.2576], ["H", 0.8333, 0.5, 0.2576], ["H", 0.0, 0.8333, 0.2576], ["H", 0.0, 0.3333, 0.2576], ["Al", 0.5314, 0.3731, 0.9439], ["O", 0.9689, 0.2193, 0.6868], ["Al", 0.5756, 0.53, 0.8967], ["O", 0.6495, 0.8488, 0.9631], ["Al", 0.1399, 0.1352, 0.8325], ["O", 0.3744, 0.1996, 0.963], ["O", 0.3401, 0.8726, 0.9144], ["O", 0.8428, 0.6822, 0.6359], ["O", 0.9728, 0.1387, 0.8349], ["O", 0.066, 0.7059, 0.6811], ["O", 0.532, 0.0219, 0.7597], ["Al", 0.8999, 0.2664, 0.8352], ["O", 0.1768, 0.1088, 0.687], ["Al", 0.5083, 0.5318, 0.7038], ["O", 0.7276, 0.82, 0.8357], ["O", 0.1436, 0.7023, 0.8263], ["O", 0.6395, 0.5224, 0.8058], ["Zn", 0.5471, 0.7824, 0.8537], ["Al", 0.2356, 0.604, 0.822], ["Zn", 0.9989, 0.8276, 0.9429], ["O", 0.5083, 0.6509, 0.904], ["Al", 0.0774, 0.826, 0.8239], ["O", 0.0255, 0.614, 0.7374], ["O", 0.6509, 0.0529, 0.9135], ["Al", 0.1988, 0.714, 0.9348], ["O", 0.7333, 0.9237, 0.7233], ["Al", 0.9566, 0.5438, 0.8238], ["O", 0.009, 0.9943, 0.9617], ["O", 0.3575, 0.6052, 0.8484], ["O", 0.6699, 0.3572, 0.9642], ["O", 0.0021, 0.5009, 0.9646], ["O", 0.4823, 0.5162, 0.6353], ["O", 0.6826, 0.8578, 0.6362], ["O", 0.0171, 0.0048, 0.7421], ["O", 0.8156, 0.1554, 0.9647], ["O", 0.8465, 0.6576, 0.9651], ["O", 0.8848, 0.5264, 0.7872], ["O", 0.8337, 0.3793, 0.687], ["O", 0.2174, 0.084, 0.9103], ["Al", 0.3489, 0.1985, 0.8839], ["O", 0.2039, 0.3914, 0.7476], ["O", 0.8387, 0.2217, 0.7391], ["O", 0.349, 0.4504, 0.7925], ["Zn", 0.4303, 0.4454, 0.8309], ["Al", 0.83, 0.8831, 0.7498], ["O", 0.3469, 0.39, 0.686], ["O", 0.7968, 0.3737, 0.8309], ["O", 0.5242, 0.9475, 0.8567], ["O", 0.1269, 0.9765, 0.8437], ["Al", 0.1938, 0.6875, 0.6584], ["O", 0.5016, 0.667, 0.6825], ["O", 0.8388, 0.1718, 0.6352], ["O", 0.6534, 0.5206, 0.6888], ["Al", 0.8033, 0.1044, 0.7097], ["O", 0.1783, 0.5491, 0.9176], ["O", 0.0157, 0.5049, 0.6357], ["O", 0.6931, 0.513, 0.9206], ["O", 0.923, 0.8516, 0.6851], ["Al", 0.3394, 0.5192, 0.6571], ["O", 0.0595, 0.44, 0.8264], ["Zn", 0.6216, 0.524, 0.7621], ["Zn", 0.8863, 0.4143, 0.731], ["O", 0.8693, 0.378, 0.9201], ["Al", 0.3475, 0.2289, 0.6728], ["Al", 0.3733, 0.8557, 0.7693], ["Al", 0.8543, 0.524, 0.9372], ["Al", 0.9443, 0.6761, 0.7637], ["O", 0.343, 0.694, 0.7899], ["O", 0.6524, 0.0373, 0.6851], ["O", 0.1678, 0.5085, 0.679], ["Al", 0.695, 0.3852, 0.8001], ["Zn", 0.3073, 0.5703, 0.8889], ["O", 0.3261, 0.6851, 0.9634], ["Al", 0.4843, 0.9907, 0.8917], ["Zn", 0.7289, 0.0918, 0.7707], ["O", 0.5438, 0.2029, 0.8114], ["O", 0.4972, 0.5014, 0.964], ["O", 0.6747, 0.3502, 0.6363], ["Zn", 0.0549, 0.1417, 0.6578], ["O", 0.3189, 0.6575, 0.635], ["O", 0.1755, 0.9018, 0.7288], ["O", 0.9911, 0.2312, 0.9131], ["Al", 0.0383, 0.3906, 0.9365], ["Al", 0.0037, 0.8009, 0.6566], ["O", 0.8028, 0.7034, 0.7505], ["O", 0.5027, 0.0113, 0.9655], ["Al", 0.7324, 0.6536, 0.8341], ["Al", 0.9752, 0.3796, 0.6659], ["Al", 0.8143, 0.9916, 0.8183], ["O", 0.3061, 0.9658, 0.783], ["O", 0.2945, 0.2667, 0.8527], ["Al", 0.8214, 0.2136, 0.9029], ["O", 0.0203, 0.6837, 0.9228], ["O", 0.0103, 0.9779, 0.6341], ["Al", 0.6546, 0.0127, 0.9504], ["O", 0.7933, 0.949, 0.7815], ["O", 0.1417, 0.3323, 0.9615], ["Zn", 0.4509, 0.0265, 0.6766], ["O", 0.0356, 0.8329, 0.7858], ["O", 0.9054, 0.6773, 0.8368], ["O", 0.3324, 0.8241, 0.6853], ["O", 0.5983, 0.5476, 0.8594], ["Al", 0.6117, 0.1419, 0.8425], ["O", 0.1863, 0.843, 0.9643], ["O", 0.7829, 0.1987, 0.8662], ["O", 0.4826, 0.1444, 0.8757], ["Al", 0.1681, 0.0016, 0.7667], ["Al", 0.256, 0.2881, 0.7716], ["Zn", 0.3149, 0.0205, 0.9392], ["O", 0.5195, 0.0057, 0.6349], ["Al", 0.6795, 0.0147, 0.6487], ["Al", 0.4714, 0.1509, 0.7734], ["O", 0.742, 0.1147, 0.8149], ["Al", 0.1774, 0.7464, 0.7148], ["O", 0.4379, 0.3524, 0.9084], ["O", 0.3342, 0.1888, 0.7561], ["Zn", 0.5084, 0.8207, 0.7078], ["Zn", 0.4817, 0.6644, 0.945], ["Zn", 0.1565, 0.3513, 0.7082], ["Zn", 0.7127, 0.7152, 0.6657], ["Al", 0.3446, 0.5692, 0.7616], ["O", 0.5006, 0.2217, 0.6848], ["O", 0.4916, 0.5712, 0.7405], ["O", 0.159, 0.8172, 0.6342], ["O", 0.1509, 0.1369, 0.7937], ["Al", 0.0683, 0.9595, 0.7091], ["O", 0.1751, 0.3417, 0.6363], ["O", 0.3317, 0.7334, 0.7376], ["O", 0.3331, 0.1783, 0.6361], ["Al", 0.6744, 0.3766, 0.6742], ["O", 0.6268, 0.3367, 0.7631], ["Zn", 0.1043, 0.1549, 0.9307]]}, "structure_after_r2scan": {"lattice_angstrom": [[9.228, 5.328, 0.0], [-9.228, 5.328, 0.0], [0.0, 0.0, 45.706]], "sites_fractional": [["Si", 0.0004, 0.4977, 0.5998], ["Si", 0.1638, 0.8285, 0.599], ["Si", 0.0022, 0.9954, 0.5992], ["Si", 0.1671, 0.3321, 0.6], ["Si", 0.3305, 0.6627, 0.5989], ["Si", 0.3322, 0.1677, 0.6011], ["Si", 0.495, 0.499, 0.5992], ["Si", 0.6685, 0.8345, 0.5992], ["Si", 0.4996, 0.9998, 0.5994], ["Si", 0.6661, 0.3348, 0.6011], ["Si", 0.8333, 0.6655, 0.5995], ["Si", 0.8358, 0.1695, 0.5988], ["C", 0.166, 0.6644, 0.5854], ["C", 0.3319, 0.999, 0.5872], ["C", 0.1661, 0.1656, 0.5862], ["C", 0.3309, 0.4984, 0.585], ["C", 0.4991, 0.8316, 0.5863], ["C", 0.4994, 0.3335, 0.5866], ["C", 0.6663, 0.6661, 0.5866], ["C", 0.8353, 0.001, 0.5862], ["C", 0.6667, 0.1675, 0.5863], ["C", 0.8339, 0.4994, 0.5866], ["C", 0.9993, 0.8294, 0.585], ["C", 0.0008, 0.3328, 0.5859], ["Si", 0.1662, 0.666, 0.5443], ["Si", 0.333, 1.0, 0.545], ["Si", 0.1667, 0.1668, 0.5448], ["Si", 0.3326, 0.4993, 0.5442], ["Si", 0.4997, 0.8327, 0.5446], ["Si", 0.4997, 0.3332, 0.545], ["Si", 0.6666, 0.6665, 0.5447], ["Si", 0.8338, 0.0004, 0.5446], ["Si", 0.6667, 0.1671, 0.5448], ["Si", 0.8335, 0.4999, 0.5449], ["Si", 0.9999, 0.8323, 0.5442], ["Si", 0.0001, 0.3331, 0.5445], ["C", 0.1667, 0.5, 0.5308], ["C", 0.3333, 0.8333, 0.5308], ["C", 0.1667, 1.0, 0.5308], ["C", 0.3333, 0.3333, 0.5308], ["C", 0.5, 0.6667, 0.5308], ["C", 0.5, 0.1667, 0.5308], ["C", 0.6667, 0.5, 0.5308], ["C", 0.8333, 0.8333, 0.5308], ["C", 0.6667, 1.0, 0.5308], ["C", 0.8333, 0.3333, 0.5308], ["C", 0.0, 0.6667, 0.5308], ["C", 0.0, 0.1667, 0.5308], ["Si", 0.1667, 0.5, 0.4894], ["Si", 0.3333, 0.8333, 0.4894], ["Si", 0.1667, 1.0, 0.4894], ["Si", 0.3333, 0.3333, 0.4894], ["Si", 0.5, 0.6667, 0.4894], ["Si", 0.5, 0.1667, 0.4894], ["Si", 0.6667, 0.5, 0.4894], ["Si", 0.8333, 0.8333, 0.4894], ["Si", 0.6667, 1.0, 0.4894], ["Si", 0.8333, 0.3333, 0.4894], ["Si", 0.0, 0.6667, 0.4894], ["Si", 0.0, 0.1667, 0.4894], ["C", 0.1667, 0.6667, 0.4756], ["C", 0.3333, 0.0, 0.4756], ["C", 0.1667, 0.1667, 0.4756], ["C", 0.3333, 0.5, 0.4756], ["C", 0.5, 0.8333, 0.4756], ["C", 0.5, 0.3333, 0.4756], ["C", 0.6667, 0.6667, 0.4756], ["C", 0.8333, 0.0, 0.4756], ["C", 0.6667, 0.1667, 0.4756], ["C", 0.8333, 0.5, 0.4756], ["C", 0.0, 0.8333, 0.4756], ["C", 0.0, 0.3333, 0.4756], ["Si", 0.1667, 0.6667, 0.4343], ["Si", 0.3333, 0.0, 0.4343], ["Si", 0.1667, 0.1667, 0.4343], ["Si", 0.3333, 0.5, 0.4343], ["Si", 0.5, 0.8333, 0.4343], ["Si", 0.5, 0.3333, 0.4343], ["Si", 0.6667, 0.6667, 0.4343], ["Si", 0.8333, 0.0, 0.4343], ["Si", 0.6667, 0.1667, 0.4343], ["Si", 0.8333, 0.5, 0.4343], ["Si", 0.0, 0.8333, 0.4343], ["Si", 0.0, 0.3333, 0.4343], ["C", 1.0, 0.5, 0.4207], ["C", 0.1667, 0.8333, 0.4207], ["C", 0.0, 0.0, 0.4207], ["C", 0.1667, 0.3333, 0.4207], ["C", 0.3333, 0.6667, 0.4207], ["C", 0.3333, 0.1667, 0.4207], ["C", 0.5, 0.5, 0.4207], ["C", 0.6667, 0.8333, 0.4207], ["C", 0.5, 1.0, 0.4207], ["C", 0.6667, 0.3333, 0.4207], ["C", 0.8333, 0.6667, 0.4207], ["C", 0.8333, 0.1667, 0.4207], ["Si", 1.0, 0.5, 0.3792], ["Si", 0.1667, 0.8333, 0.3792], ["Si", 0.0, 0.0, 0.3792], ["Si", 0.1667, 0.3333, 0.3792], ["Si", 0.3333, 0.6667, 0.3792], ["Si", 0.3333, 0.1667, 0.3792], ["Si", 0.5, 0.5, 0.3792], ["Si", 0.6667, 0.8333, 0.3792], ["Si", 0.5, 1.0, 0.3792], ["Si", 0.6667, 0.3333, 0.3792], ["Si", 0.8333, 0.6667, 0.3792], ["Si", 0.8333, 0.1667, 0.3792], ["C", 0.1667, 0.6667, 0.3654], ["C", 0.3333, 0.0, 0.3654], ["C", 0.1667, 0.1667, 0.3654], ["C", 0.3333, 0.5, 0.3654], ["C", 0.5, 0.8333, 0.3654], ["C", 0.5, 0.3333, 0.3654], ["C", 0.6667, 0.6667, 0.3654], ["C", 0.8333, 0.0, 0.3654], ["C", 0.6667, 0.1667, 0.3654], ["C", 0.8333, 0.5, 0.3654], ["C", 0.0, 0.8333, 0.3654], ["C", 0.0, 0.3333, 0.3654], ["H", 0.1667, 0.6667, 0.342], ["H", 0.3333, 0.0, 0.342], ["H", 0.1667, 0.1667, 0.342], ["H", 0.3333, 0.5, 0.342], ["H", 0.5, 0.8333, 0.342], ["H", 0.5, 0.3333, 0.342], ["H", 0.6667, 0.6667, 0.342], ["H", 0.8333, 0.0, 0.342], ["H", 0.6667, 0.1667, 0.342], ["H", 0.8333, 0.5, 0.342], ["H", 0.0, 0.8333, 0.342], ["H", 0.0, 0.3333, 0.342], ["Si", 0.9991, 0.4984, 0.0007], ["Si", 0.1687, 0.8332, 0.0006], ["Si", 0.0015, 0.998, 0.9982], ["Si", 0.162, 0.3322, 0.9979], ["Si", 0.3304, 0.6692, 0.9995], ["Si", 0.3406, 0.1731, 0.9994], ["Si", 0.4986, 0.5004, 0.0003], ["Si", 0.6648, 0.8342, 1.0], ["Si", 0.4982, 0.0022, 0.0015], ["Si", 0.6687, 0.3363, 0.0004], ["Si", 0.8349, 0.6635, 1.0], ["Si", 0.8315, 0.1658, 0.0006], ["C", 0.1654, 0.6663, 0.014], ["C", 0.3324, 0.0026, 0.0138], ["C", 0.1683, 0.1678, 0.0116], ["C", 0.3308, 0.5004, 0.0123], ["C", 0.4986, 0.8338, 0.0141], ["C", 0.5022, 0.3369, 0.0143], ["C", 0.6671, 0.6679, 0.0126], ["C", 0.8347, 0.999, 0.013], ["C", 0.6663, 0.1684, 0.0143], ["C", 0.8343, 0.4993, 0.0146], ["C", 0.0008, 0.8331, 0.0132], ["C", 0.9988, 0.332, 0.0137], ["Si", 0.1664, 0.6664, 0.0552], ["Si", 0.333, 0.0007, 0.0551], ["Si", 0.1669, 0.1669, 0.0541], ["Si", 0.3324, 0.4998, 0.0544], ["Si", 0.4996, 0.8331, 0.0551], ["Si", 0.5003, 0.3339, 0.0552], ["Si", 0.6668, 0.6671, 0.0547], ["Si", 0.8338, 0.9995, 0.0547], ["Si", 0.6668, 0.1674, 0.0553], ["Si", 0.8335, 0.4996, 0.0553], ["Si", 0.0001, 0.8334, 0.0547], ["Si", 0.9997, 0.3329, 0.0549], ["C", 0.1667, 0.5, 0.0687], ["C", 0.3333, 0.8333, 0.0687], ["C", 0.1667, 1.0, 0.0687], ["C", 0.3333, 0.3333, 0.0687], ["C", 0.5, 0.6667, 0.0687], ["C", 0.5, 0.1667, 0.0687], ["C", 0.6667, 0.5, 0.0687], ["C", 0.8333, 0.8333, 0.0687], ["C", 0.6667, 1.0, 0.0687], ["C", 0.8333, 0.3333, 0.0687], ["C", 0.0, 0.6667, 0.0687], ["C", 0.0, 0.1667, 0.0687], ["Si", 0.1667, 0.5, 0.1102], ["Si", 0.3333, 0.8333, 0.1102], ["Si", 0.1667, 1.0, 0.1102], ["Si", 0.3333, 0.3333, 0.1102], ["Si", 0.5, 0.6667, 0.1102], ["Si", 0.5, 0.1667, 0.1102], ["Si", 0.6667, 0.5, 0.1102], ["Si", 0.8333, 0.8333, 0.1102], ["Si", 0.6667, 1.0, 0.1102], ["Si", 0.8333, 0.3333, 0.1102], ["Si", 0.0, 0.6667, 0.1102], ["Si", 0.0, 0.1667, 0.1102], ["C", 0.1667, 0.6667, 0.124], ["C", 0.3333, 0.0, 0.124], ["C", 0.1667, 0.1667, 0.124], ["C", 0.3333, 0.5, 0.124], ["C", 0.5, 0.8333, 0.124], ["C", 0.5, 0.3333, 0.124], ["C", 0.6667, 0.6667, 0.124], ["C", 0.8333, 0.0, 0.124], ["C", 0.6667, 0.1667, 0.124], ["C", 0.8333, 0.5, 0.124], ["C", 0.0, 0.8333, 0.124], ["C", 0.0, 0.3333, 0.124], ["Si", 0.1667, 0.6667, 0.1653], ["Si", 0.3333, 0.0, 0.1653], ["Si", 0.1667, 0.1667, 0.1653], ["Si", 0.3333, 0.5, 0.1653], ["Si", 0.5, 0.8333, 0.1653], ["Si", 0.5, 0.3333, 0.1653], ["Si", 0.6667, 0.6667, 0.1653], ["Si", 0.8333, 0.0, 0.1653], ["Si", 0.6667, 0.1667, 0.1653], ["Si", 0.8333, 0.5, 0.1653], ["Si", 0.0, 0.8333, 0.1653], ["Si", 0.0, 0.3333, 0.1653], ["C", 1.0, 0.5, 0.1789], ["C", 0.1667, 0.8333, 0.1789], ["C", 0.0, 0.0, 0.1789], ["C", 0.1667, 0.3333, 0.1789], ["C", 0.3333, 0.6667, 0.1789], ["C", 0.3333, 0.1667, 0.1789], ["C", 0.5, 0.5, 0.1789], ["C", 0.6667, 0.8333, 0.1789], ["C", 0.5, 1.0, 0.1789], ["C", 0.6667, 0.3333, 0.1789], ["C", 0.8333, 0.6667, 0.1789], ["C", 0.8333, 0.1667, 0.1789], ["Si", 1.0, 0.5, 0.2203], ["Si", 0.1667, 0.8333, 0.2203], ["Si", 0.0, 0.0, 0.2203], ["Si", 0.1667, 0.3333, 0.2203], ["Si", 0.3333, 0.6667, 0.2203], ["Si", 0.3333, 0.1667, 0.2203], ["Si", 0.5, 0.5, 0.2203], ["Si", 0.6667, 0.8333, 0.2203], ["Si", 0.5, 1.0, 0.2203], ["Si", 0.6667, 0.3333, 0.2203], ["Si", 0.8333, 0.6667, 0.2203], ["Si", 0.8333, 0.1667, 0.2203], ["C", 0.1667, 0.6667, 0.2341], ["C", 0.3333, 0.0, 0.2341], ["C", 0.1667, 0.1667, 0.2341], ["C", 0.3333, 0.5, 0.2341], ["C", 0.5, 0.8333, 0.2341], ["C", 0.5, 0.3333, 0.2341], ["C", 0.6667, 0.6667, 0.2341], ["C", 0.8333, 0.0, 0.2341], ["C", 0.6667, 0.1667, 0.2341], ["C", 0.8333, 0.5, 0.2341], ["C", 0.0, 0.8333, 0.2341], ["C", 0.0, 0.3333, 0.2341], ["H", 0.1667, 0.6667, 0.2576], ["H", 0.3333, 0.0, 0.2576], ["H", 0.1667, 0.1667, 0.2576], ["H", 0.3333, 0.5, 0.2576], ["H", 0.5, 0.8333, 0.2576], ["H", 0.5, 0.3333, 0.2576], ["H", 0.6667, 0.6667, 0.2576], ["H", 0.8333, 0.0, 0.2576], ["H", 0.6667, 0.1667, 0.2576], ["H", 0.8333, 0.5, 0.2576], ["H", 0.0, 0.8333, 0.2576], ["H", 0.0, 0.3333, 0.2576], ["Al", 0.5275, 0.3633, 0.9448], ["O", 0.9578, 0.1867, 0.688], ["Al", 0.5655, 0.5096, 0.8967], ["O", 0.6482, 0.8424, 0.9633], ["Al", 0.1282, 0.0957, 0.8344], ["O", 0.3748, 0.1928, 0.9635], ["O", 0.3374, 0.8567, 0.9152], ["O", 0.8335, 0.6724, 0.6361], ["O", 0.961, 0.0983, 0.8362], ["O", 0.052, 0.678, 0.682], ["O", 0.5206, 0.9829, 0.7599], ["Al", 0.8928, 0.2274, 0.8355], ["O", 0.1883, 0.0979, 0.6916], ["Al", 0.5033, 0.5133, 0.7035], ["O", 0.7111, 0.7827, 0.8369], ["O", 0.1253, 0.6606, 0.8278], ["O", 0.6252, 0.4854, 0.806], ["Zn", 0.5367, 0.7511, 0.8581], ["Al", 0.2201, 0.567, 0.8224], ["Zn", 0.9984, 0.8208, 0.9424], ["O", 0.5014, 0.636, 0.9026], ["Al", 0.06, 0.7838, 0.826], ["O", 0.0163, 0.5805, 0.7379], ["O", 0.6483, 0.0391, 0.9141], ["Al", 0.1926, 0.701, 0.9349], ["O", 0.7313, 0.8986, 0.7242], ["Al", 0.9388, 0.5024, 0.8246], ["O", 0.0076, 0.9872, 0.962], ["O", 0.3431, 0.5736, 0.849], ["O", 0.6706, 0.3535, 0.9645], ["O", 0.9988, 0.4933, 0.9646], ["O", 0.4805, 0.5122, 0.6347], ["O", 0.6777, 0.8513, 0.6358], ["O", 0.0153, 0.9703, 0.7449], ["O", 0.8142, 0.1509, 0.9651], ["O", 0.8455, 0.652, 0.9649], ["O", 0.8704, 0.4876, 0.7877], ["O", 0.8276, 0.3497, 0.686], ["O", 0.2118, 0.065, 0.9122], ["Al", 0.3437, 0.1768, 0.8857], ["O", 0.1932, 0.352, 0.7476], ["O", 0.825, 0.1922, 0.7403], ["O", 0.3381, 0.4109, 0.7924], ["Zn", 0.4155, 0.4067, 0.831], ["Al", 0.8251, 0.8509, 0.7502], ["O", 0.3423, 0.3742, 0.6851], ["O", 0.7775, 0.333, 0.8313], ["O", 0.5208, 0.9232, 0.8581], ["O", 0.1098, 0.935, 0.8455], ["Al", 0.1768, 0.6612, 0.658], ["O", 0.4915, 0.6461, 0.6824], ["O", 0.835, 0.1705, 0.6362], ["O", 0.6444, 0.4976, 0.6877], ["Al", 0.792, 0.0763, 0.711], ["O", 0.1721, 0.5346, 0.9183], ["O", 0.0123, 0.4938, 0.636], ["O", 0.6872, 0.5014, 0.9206], ["O", 0.9467, 0.8577, 0.6865], ["Al", 0.3235, 0.4985, 0.6567], ["O", 0.0447, 0.4006, 0.8261], ["Zn", 0.6087, 0.489, 0.7622], ["Zn", 0.8798, 0.3835, 0.7295], ["O", 0.8632, 0.3644, 0.9203], ["Al", 0.3448, 0.2139, 0.6728], ["Al", 0.3599, 0.8171, 0.7693], ["Al", 0.8491, 0.5133, 0.9375], ["Al", 0.933, 0.6388, 0.7645], ["O", 0.323, 0.6517, 0.7897], ["O", 0.6421, 0.0114, 0.6862], ["O", 0.1557, 0.4831, 0.6794], ["Al", 0.6798, 0.3479, 0.8], ["Zn", 0.2909, 0.5446, 0.8889], ["O", 0.3246, 0.6767, 0.9634], ["Al", 0.4812, 0.9719, 0.8924], ["Zn", 0.7184, 0.0543, 0.7713], ["O", 0.5322, 0.1648, 0.8114], ["O", 0.4955, 0.4952, 0.9639], ["O", 0.6713, 0.3427, 0.6361], ["Zn", 0.0109, 0.06, 0.6681], ["O", 0.3126, 0.6462, 0.6353], ["O", 0.1764, 0.8679, 0.7312], ["O", 0.9886, 0.2191, 0.914], ["Al", 0.0314, 0.3773, 0.9375], ["Al", 0.9923, 0.7753, 0.6583], ["O", 0.7935, 0.6692, 0.7512], ["O", 0.502, 0.0066, 0.9656], ["Al", 0.7153, 0.6164, 0.8342], ["Al", 0.9669, 0.3464, 0.6632], ["Al", 0.8019, 0.953, 0.8192], ["O", 0.2973, 0.9273, 0.785], ["O", 0.282, 0.232, 0.8539], ["Al", 0.8187, 0.1994, 0.9035], ["O", 0.0154, 0.6723, 0.9225], ["O", 0.0065, 0.9674, 0.6339], ["Al", 0.6539, 0.0062, 0.951], ["O", 0.785, 0.9122, 0.7823], ["O", 0.1388, 0.324, 0.9621], ["Zn", 0.4383, 0.0015, 0.6774], ["O", 0.0242, 0.7926, 0.7876], ["O", 0.8864, 0.6354, 0.8377], ["O", 0.3195, 0.799, 0.6854], ["O", 0.5803, 0.5113, 0.8594], ["Al", 0.6107, 0.1179, 0.8426], ["O", 0.1824, 0.8331, 0.9644], ["O", 0.7809, 0.1723, 0.8669], ["O", 0.4777, 0.1244, 0.8771], ["Al", 0.1588, 0.9632, 0.7701], ["Al", 0.2426, 0.2472, 0.772], ["Zn", 0.3195, 0.0096, 0.9408], ["O", 0.5172, 0.9997, 0.6353], ["Al", 0.675, 0.0065, 0.6493], ["Al", 0.4595, 0.1116, 0.7739], ["O", 0.734, 0.0795, 0.8155], ["Al", 0.1684, 0.7125, 0.7151], ["O", 0.43, 0.3347, 0.9094], ["O", 0.3198, 0.1459, 0.7574], ["Zn", 0.4976, 0.7967, 0.7079], ["Zn", 0.4807, 0.6581, 0.9444], ["Zn", 0.152, 0.3255, 0.7074], ["Zn", 0.6593, 0.659, 0.6565], ["Al", 0.3316, 0.529, 0.7621], ["O", 0.4961, 0.2001, 0.6844], ["O", 0.4824, 0.5413, 0.7407], ["O", 0.1469, 0.8004, 0.635], ["O", 0.1435, 0.1003, 0.7959], ["Al", 0.0861, 0.9429, 0.7127], ["O", 0.1735, 0.3432, 0.6358], ["O", 0.3218, 0.6983, 0.7372], ["O", 0.3296, 0.171, 0.6362], ["Al", 0.6703, 0.3544, 0.6741], ["O", 0.6097, 0.3002, 0.7633], ["Zn", 0.105, 0.1469, 0.9321]]}, "definitions": "The barrier for holes is the channel's valence edge less the insulator's, and that for electrons is the insulator's conduction edge less the channel's. By our own rule, the glass's valence edge passes over one filled level for every 20 anions, which in oxides usually puts it 0.2 to 0.7 eV under the highest, and with nitrogen can put it further. Its conduction edge passes over up to as many empty levels that are spread over fewer than ten atoms.", "run_times": ["r²SCAN and HSE06 on the channel's crystal (8 atoms): 8 s on 16 vCPUs (Intel Xeon).", "melt, quench and vibrations of the glass with PET-MAD, 6 runs (127 atoms): 2,725 to 2,866 s each on 4 vCPUs (AMD EPYC).", "r²SCAN relaxation of the glass in the DFT code, 6 runs (127 atoms): 168 to 658 s each on 16 vCPUs (AMD EPYC, Intel Xeon).", "levels of the glass in the DFT code, once with HSE06 and twice with dielectric-dependent PBE0, 6 runs (127 atoms): 252 to 1,050 s each on 16 vCPUs (AMD EPYC, Intel Xeon).", "melt and quench of the insulator on the channel with PET-MAD, 10 runs (300 atoms): 1,037 to 1,788 s each on 16 vCPUs (AMD EPYC, Intel Xeon).", "r²SCAN relaxation of the stack in the DFT code, 10 runs (396 atoms): 313 to 825 s each on 16 vCPUs (Intel Xeon)."]}